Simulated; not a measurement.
{"formula": "MgZr4(PO4)6", "space_group": "Pc", "property": "spin–orbit splittings at the band edges", "method": {"name": "r²SCAN with spin–orbit coupling", "program": "dft", "known_error": "In our tests on 11 semiconductors with no atom heavier than tellurium, r²SCAN's split-off energies were typically 5% under the measured ones (in Carrier and Wei, arXiv:cond-mat/0403409), while its gaps are usually too narrow, and its spin splittings have had only one test against measurement (Sakano et al., arXiv:1205.3005)."}, "notes": ["The bands, and so the gap, were made self-consistent with spin–orbit coupling, with no atom moved.", "Coordinates of k are in the reciprocal axes of the conventional cell.", "The remaining notes are on the crystal's structure and ground state.", "The gap in r²SCAN is typically 20 to 30% too narrow, by our tests."], "values": {"r²SCAN_gap_without_the_coupling_eV": 5.16, "r²SCAN_gap_with_the_coupling_eV": 5.15, "valence_top_at": "Γ", "conduction_bottom_at": "near k = (0, 0.5, 0.17)", "valence_spin_splitting_meV": 0, "valence_spin_splitting_coefficient_α_eV_Å": "under 0.05", "conduction_spin_splitting_meV": 9, "conduction_spin_splitting_coefficient_α_eV_Å": 0.06}, "structure": {"cell": {"a": 8.902, "b": 8.947, "c": 15.266, "beta": 125.21}, "sites": [["Mg", "2a", 0.0104, 0.0426, 0.0139], ["Zr", "2a", 0.109, 0.3052, 0.5655], ["Zr", "2a", 0.3315, 0.2669, 0.3006], ["Zr", "2a", 0.5934, 0.2217, 0.0628], ["Zr", "2a", 0.8222, 0.2259, 0.7857], ["P", "2a", 0.2154, 0.3708, 0.8239], ["P", "2a", 0.4254, -0.0022, 0.1723], ["P", "2a", 0.5047, 0.4986, 0.1887], ["P", "2a", 0.721, 0.1304, 0.5321], ["P", "2a", 0.9345, 0.3348, 0.0398], ["P", "2a", 0.9946, 0.139, 0.3292], ["O", "2a", 0.0242, 0.2538, 0.4125], ["O", "2a", 0.0624, 0.3313, 0.8377], ["O", "2a", 0.0987, 0.2429, 0.1307], ["O", "2a", 0.1573, 0.3197, 0.7123], ["O", "2a", 0.1628, 0.1388, 0.3253], ["O", "2a", 0.2345, 0.082, 0.6071], ["O", "2a", 0.242, 0.4589, 0.3319], ["O", "2a", 0.355, 0.3858, 0.6159], ["O", "2a", 0.3905, 0.2882, 0.9092], ["O", "2a", 0.4301, 0.0979, 0.2545], ["O", "2a", 0.4336, 0.0866, 0.0897], ["O", "2a", 0.4545, 0.4167, 0.2558], ["O", "2a", 0.5203, 0.3923, 0.1169], ["O", "2a", 0.5648, 0.2338, 0.4517], ["O", "2a", 0.5799, 0.1156, 0.7299], ["O", "2a", 0.6634, 0.0333, 0.0118], ["O", "2a", 0.6888, 0.4201, 0.7604], ["O", "2a", 0.7811, 0.3493, 0.0543], ["O", "2a", 0.7868, 0.1789, 0.6452], ["O", "2a", 0.8188, 0.17, 0.2198], ["O", "2a", 0.8856, 0.1421, 0.5228], ["O", "2a", 0.8749, 0.2329, 0.942], ["O", "2a", 0.9899, 0.511, 0.5255], ["O", "2a", 0.9747, 0.017, 0.8688]], "relaxed_in": "r²SCAN", "starting_structure": "a calculated one from the Materials Project"}, "ground_state": {"method": "r²SCAN", "program": "dft", "energy_above_hull_meV_per_atom": 6, "magnetic_order": "none"}, "notes_on_the_results": {"notes": ["Without the coupling, neither edge is a threefold level that lies clear of the other bands, so no split-off energy is given.", "Spins at the valence edge: the band's two branches lie within 1 meV of each other. Near Γ they have no splitting that is linear in k, or one with a coefficient under 0.05 eV Å. The fit gives about 0.010, which is too small to be resolved here.", "Spins at the conduction edge: the band's two branches lie 9.3 meV apart. The edge lies 0.084 Å⁻¹ from the zone-boundary point k = (0, 0.5, 0), where time reversal makes them meet, and 2.1 meV lower than the band there. Near that point they part by 2αk, with a linear coefficient α of 0.06 eV Å along [1 0 1], under 0.05 along [0 1 0], and next to nothing at right angles to both. The spins circle round the point at right angles to k, in Rashba's pattern. Their component along any one axis makes up at most 64% of their squared length, with each direction of k weighted by its splitting squared. Rashba's pattern makes up 98% of the spins' squared length, with the same weights."]}, "run_times": {"this_property": ["r²SCAN+SOC single point with band energies (70 atoms, 12 k-points, with a search for the band edges over many further k-points): 10 min on 16 vCPUs (AMD EPYC)."]}}